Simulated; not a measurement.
{"formula": "CuCrTeO6", "space_group": "P4_2nm", "property": "electronic permittivity and Born charges", "method": {"name": "HSE06 perturbation theory, with the ions held, on the structure from r²SCAN, in its magnetic order", "program": "dft", "known_error": "In our tests of HSE06 on 15 magnetic insulators, beside four in which it gave no value or didn't finish, the electronic permittivity was typically 6% from the measured one, and no crystal's mean error was much over 10%, except in two compounds of Eu, whose values were 20 and 51% too high."}, "notes": ["HSE06, or a U, can also open a gap in a crystal that is really a metal, and an insulator's response then doesn't apply to it.", "The indices and the reflectance, at normal incidence, hold well below the gap and above the vibrations, and the polarisability is by Clausius and Mossotti's relation. A single permittivity is a mean over directions, and the single index and the reflectance follow from the mean electronic permittivity. The principal indices are listed lowest first, and the birefringence is their spread.", "Tensors have x along a and y in the plane of a and b, and a Born tensor is that of the atom at its site's listed position, with a row for each direction of the field. An element's sites are numbered in the structure's order.", "The remaining notes are on the crystal's structure and ground state.", "r²SCAN binds monovalent Cu in oxides too weakly against divalent Cu and the metal, by about 0.1 eV for each Cu atom in our test against measurement. So it makes Cu₂O unstable against CuO and Cu, though the real one is stable.", "Without a U, r²SCAN can turn an insulating oxide or halide with moments into a metal.", "r²SCAN can give a metal moments that are too large, or that the real one lacks, and can choose the wrong order."], "caution": "Some of these results are doubtful; see the notes after them.", "values": {"electronic_permittivity": 7.26, "refractive_index": 2.69, "principal_refractive_indices": [2.617, 2.617, 2.843], "birefringence": 0.226, "reflectance_below_the_gap": 0.21, "electronic_polarisability_Å3_per_formula_unit": 15.0, "electronic_permittivity_tensor": [[6.85, 0, 0], [0, 6.85, 0], [0, 0, 8.08]], "born_charges_e": [{"site": "Cu", "mean": 3.19, "tensor": [[3.13, -0.67, 0], [-0.67, 3.13, 0], [0, 0, 3.32]]}, {"site": "Cr", "mean": 2.75, "tensor": [[2.75, -0.87, 0], [-0.87, 2.75, 0], [0, 0, 2.75]]}, {"site": "Te", "mean": 6.17, "tensor": [[6.15, -1.68, 0], [-1.68, 6.15, 0], [0, 0, 6.22]]}, {"site": "O1", "mean": -2.04, "tensor": [[-2.08, -0.9, 0.31], [-0.9, -2.08, 0.31], [-0.27, -0.27, -1.95]]}, {"site": "O2", "mean": -1.91, "tensor": [[-1.8, -0.52, 0.19], [-0.52, -1.8, 0.19], [-0.23, -0.23, -2.14]]}, {"site": "O3", "mean": -2.11, "tensor": [[-2.13, -1.15, 0.17], [-1.15, -2.13, 0.17], [-0.37, -0.37, -2.06]]}]}, "structure": {"cell": {"a": 4.536, "c": 9.013}, "sites": [["Cu", "2a", 0, 0, 0], ["Cr", "2a", 0, 0, 0.3315], ["Te", "2a", 0, 0, 0.6659], ["O", "4c", 0.191, 0.191, 0.5003], ["O", "4c", 0.1978, 0.1978, 0.827], ["O", "4c", 0.199, 0.199, 0.1691]], "relaxed_in": "r²SCAN", "starting_structure": "a calculated one from the Alexandria database"}, "ground_state": {"method": "r²SCAN", "program": "dft", "energy_above_hull_meV_per_atom": 20, "magnetic_order": "ferrimagnetic"}, "notes_on_the_results": {"notes": ["For one entry of the Born tensor of the site Cr, PBEsol+U, on its own structure, gives 5.40 e and HSE06 gives 2.75 e. So large a difference is rare in our runs, and either calculation's Born charges may be far off, as may any figure that rests on them.", "The crystal has no gap in r²SCAN, and a separate run found one of 0.92 eV in HSE06. That gap is without spin–orbit coupling, which could narrow or close it.", "Where the gap without exact exchange is narrow or closed, as it is here, HSE06's electronic permittivity can be far off.", "The structure's stability wasn't tested in HSE06. In PBEsol+U a vibration at Γ is imaginary, at 66i cm⁻¹."]}, "run_times": {"this_property": ["HSE06 single point (18 atoms, 75 k-points, spin-polarised): 50 s on 16 vCPUs (Intel Xeon).", "HSE06 DFPT permittivity and Born charges with their ground state (18 atoms, 75 k-points, further k-points of its own for the field's response, spin-polarised): 7.7 min on 32 vCPUs (Intel Xeon).", "Together these used 4.3 vCPU-hours."]}}